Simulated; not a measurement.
{"formula": "Ba6PSe2Cl3", "space_group": "C2/m", "property": "band gap", "method": {"name": "HSE06, without phonons or spin–orbit coupling", "program": "dft", "known_error": "In our tests HSE06 closed several narrow gaps, of up to 0.3 eV, and an optical one of 0.75 eV. A zero can also be false where the real crystal has a lower symmetry."}, "notes": ["The calculation keeps the crystal's symmetry, so it could miss a gap that needs orbitals or charges to order, or atoms to pair."], "values": {"band_gap_eV": 0.0}, "structure": {"cell": {"a": 7.983, "b": 13.849, "c": 7.785, "beta": 109.96}, "sites": [["Ba", "4i", 0.2444, 0, 0.7597], ["Ba", "8j", 0.2421, 0.1622, 0.2398], ["P", "2a", 0, 0, 0], ["Se", "4g", 0, 0.3335, 0], ["Cl", "2d", 0, 0.5, 0.5], ["Cl", "4h", 0, 0.1682, 0.5]], "relaxed_in": "r²SCAN+rVV10", "starting_structure": "a calculated one from the Alexandria database"}, "ground_state": {"method": "r²SCAN+rVV10", "program": "dft", "energy_above_hull_meV_per_atom": 5, "band_gap_eV": 0.0, "magnetic_order": "none"}, "run_times": {"this_property": ["HSE06 single point with band energies (12 atoms, 36 k-points, bands at 9 k-points): 39 s on 16 vCPUs (Intel Xeon)."]}}